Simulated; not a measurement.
{"film": "RuAl", "face": "RuAl(100)", "precursor": "Ru(CO)5", "co_reactants": ["Al(CH3)2Cl", "H2"], "about": "A calculated cycle of thermal atomic layer deposition (ALD), in growth on one face of the film itself, so it says nothing of nucleation on another material. Its values are calculated, and use a measurement only where they say so. The precursor and the process may never have been tried, and volatility wasn't calculated. * marks an adsorbed species, (g) a gas and (s) a solid. Formulas show which atoms are joined, and no multiple bonds.", "caveat": "In rev-vdW-DF2's tests of this slab with Cl, CO and an adatom, a finer k-mesh than the energies' moved an energy of adsorption by up to 0.02 eV (0.9%), a wider cell (where the site was the same) by 0.02 eV (0.9%), and more held layers by 0.02 eV (1.2%), where the percentages are of those energies' mean size.", "series": ["Thermal ALD on RuAl(100) with Al(CH3)2Cl and then H2, in which the metal's precursor changes", "Thermal ALD on RuAl(100) from Ru(CO)5, in which the co-reactant changes", "Thermal ALD from Ru(CO)5 and Al(CH3)2Cl and then H2, in which the film or its face changes"], "conditions": "Ru(CO)5 at 10 Pa for 2 s, then Al(CH3)2Cl at 100 Pa for 10 s, then H2 at 100 Pa for 10 s, each followed by 5 s in vacuum. Single Al(CH3)2Cl units are in equilibrium with larger molecules, which are taken to land as such units with no barrier.", "method": {"slab": "The slab was cut from the crystal at rev-vdW-DF2's lattice (a = 2.993 Å), and is 8.8 Å thick, with its lowest 57% of atoms held and Al outermost. In rev-vdW-DF2 it had the lowest surface energy of 8 endings of 5 low-index faces that aren't polar, each in its smallest cell, at chemical potentials midway between those of the film's equilibria with its two neighbouring solids.", "dft": "Plane-wave PAW DFT in our DFT code. Each adsorbed fragment and each step was calculated alone on a slab about 11 to 14 Å wide. Learned potentials proposed poses and paths, and rev-vdW-DF2 gave the structures and the adsorbates' harmonic vibrations. r²SCAN+rVV10, optB88-vdW and RPBE are single points on those. optB88-vdW is close kin to rev-vdW-DF2, so their agreement shows little. RPBE has no dispersion, and can leave a molecule unbound on those structures, which acts as a false barrier to its landing, so its kinetics means little for bulky precursors.", "network": "The steps were listed by rule: the loss of each ligand, the scissions of small fragments, chosen transfers of H and of ligands, and the ways to volatile products. A step outside that list may be faster. A metal complex or silane that any of our cycles doses is taken only in the pose in which it lands, even where a step makes it on the face. Some have a form that is lower by 0.2 to about 2 eV, so such a step can be far too slow. No step here joins C* to C2*, which can matter. The co-reactant by itself runs on all this cycle's steps, which depend on the precursor's ligands, so its own deposit, and whether growth counts as self-limited, can differ greatly between cycles on one face.", "rates": "Harmonic transition-state theory, on the adsorbates' own modes less a saddle's lowest, with those under 50 cm⁻¹ raised to that, and ideal gases with their full entropy. There's no tunnelling, and equivalent paths count once. Diffusion and a molecule's landing in its adsorbed state are assumed to have no barrier. An atom joins or leaves a solid, with no barrier, as a bare adatom. On a flat face a lone one usually lies well above the solid, so the last ligand may leave more easily at a real step or island. A metal atom can also do so with one of the face's O, as at a kink, and in a further run with one halogen. Either can give etching, which may or may not be real. Where DFT's layers of a compound film's own elements, or of Al or Zn, gather into islands, atoms also pass straight between those and the solids, which can speed etching as well as growth, though a step's values are a lone adatom's. Other atoms first have to leave theirs.", "simulation": "Our own mean-field rate equations, with 15 sites a nm² and nothing fitted to measurements, ran from the clean face for up to 100 cycles. Residues can go on building up for thousands, so even a growth that isn't marked as still changing may later fall, or stop. By-products never return, one with a metal, Si or B but no C or H leaves no faster than its vapour pressure in that functional allows (where it isn't also a reactant, and the calculated solids and 100 Pa of O2 can make it up; RPBE's is often many powers of ten above the others', and can give false etching), and the face keeps its structure. In a cycle, residues stay on top and block the face, and a solid that their chemical potentials favour is only noted. The precursor was also run by itself, on the steps that all its cycles on this face share, and once more with its metal's carbides, nitrides, oxides and phosphides free to grow and one atomic layer of the film within reach. Any carbon of its own can also become graphite, with no barrier, in a third such run, and in no other. In those three its own O, and its N except on a nitride, are crowded as its other fragments are. No other solid has a surface of its own, so the model can miss the growth of an oxide that ends a real window. The cycles ended sooner only where they repeated exactly, or were very slow to integrate. Any others are marked as still changing if their deposit varied by over 5% plus 0.005 atoms a nm² in the last 30, unless they swing. A swing's mean can depend on the time steps. The metal and each calculated compound of the film's two elements can grow, with no barrier to nucleation or to mixing, though a bare metal atom reaches a compound only through its pure solid, and one atomic layer of the earlier film can react in each cycle, or in the whole of a reactant's run by itself. Many windows rest on that depth. Bare foreign adatoms that are under 1e-20 a site name no solid, unless the face also holds islands of them, or bare carbon chains. A gas whose solids weren't calculated is assumed to have another halide's vapour pressure: RuCl3 takes RuI3's. In rev-vdW-DF2 at 300 °C, 37 pairs of one metal's like chlorides, bromides and iodides, of which at least one was under 100 Pa, differed by a mean 0.8 powers of ten (6% of the free energy of vaporisation), and Mo's and Rh's fluorides by up to 4.", "crowding": "A fragment's binding weakens as in DFT's layers of it, or of one with the same two or more atoms other than H, and steeply beyond the densest, which a small cell can make too sharp for a large ligand. Any other, and NH3, is raised by the layer's spreading pressure times its van der Waals footprint, and if it's volatile by at most its binding. Any attraction in DFT's layers is left out, unless single atoms gather into islands. A gas with a calculated vapour pressure counts as volatile above 1e-4 Pa, a sharp switch that can itself start or stop the growth. Only this cycle's own layers lend their curves, so another cycle on this face may crowd the same fragment differently. A molecule that may lie on top of the layer takes almost no room, so one that evaporates slowly can pile up past a layer. A metal complex's saddle is raised as its reactants are, and any other by the mean of its two sides. There are no hydrogen bonds between unlike species, so NH3 and H2O are hindered too much. In 5678 of our rev-vdW-DF2 calculations of a fragment or a saddle in a layer of another, made after this rule was chosen, the mean rise was 0.52 eV, and 0.80 eV by this rule, whose mean error was 0.50 eV (77% of the rises' mean size). 40% of those layers were of O, CO, Cl or F, and 75% on pure metals. A full layer can jam, since a step's products need their whole size in it, which can give a false lack of growth. Growth can be very sensitive to those sizes: making one residue 7% smaller cut one cycle's a hundredfold, and giving fragments that differ only in H their own sizes, in place of one, moved some onsets by over 200 K, in several functionals alike. The model also assumes that H crowds only H, that bare metal atoms crowd only each other, that a co-reactant's own O, N, halogen, Si, B, Al or Zn species crowd only each other (but for O beside a halide or oxide precursor), and that all the rest crowd each other. In DFT's layers those groups do crowd each other. The assumption stands in for a real layer's defects and for reactions on top of it, so the groups' amounts can add up to more than a real face holds. One further run has a single group."}, "checks_against_measurements": ["This model missed our pass mark against published processes (70% of each outcome right, and temperatures within 50 K, better than guessing their median and 75% in order). So did an earlier version, whose cases guided its changes. It ran at its own doses, on flat faces, and is fitted to no case, but wasn't built blind to any. Growth counted, self-limited or not, at any temperature that the paper tried, unless one foreign solid stayed favoured. The figures are rev-vdW-DF2's. Its new cases are too few for a pass. Of 6 processes that grew the metal, it grew it in 3, but all of those are just old cases with one more dose. In 6 that grew an oxide or a nitride, it grew no metal, but nothing else either. For 7 precursors, its temperatures of decomposition were a mean 219 K from the published ones (42% of the absolute temperature; +162 K with its sign), or 120 K (23%; +40 K) if their carbon can become graphite, against 85 K for guessing their median. Many of the published ones are only upper bounds, and one is disputed. On the old cases, which are no test of the changes, it grew the metal in 19 of the 24 that did (RPBE in 4, and rev-vdW-DF2 in 2 if every adsorbate crowds every other), and wrongly in 3 of the 11 that didn't. It was off by 78 K (16%; +58 K) in 18 lowest reported temperatures of growth, against 47 K for guessing, and by 267 K (50%; +255 K) in 8 of decomposition, or 126 K (24%; +37 K) with graphite, against 86 K. Temperatures outside 50 to 650 °C count as those ends, and without graphite 9 of the 15 precursors didn't decompose below 650 °C. Most of the processes that grew the metal burn the ligands of Ru, Rh or Ir, and none confirms the model's growth from a chloride, or of a silicide or an aluminide.", "Against the tabulated enthalpies of 26 whole reactions of 12 precursors (halides, carbonyls and RuO₄), for each molecule of precursor, the mean absolute error was 1.57 eV (47% of the mean size) in rev-vdW-DF2, 1.59 (47%) in r²SCAN+rVV10, 1.94 (57%) in optB88-vdW and 1.76 (52%) in RPBE. Every one was too far uphill in every method, so the methods' spread doesn't show this error. VASP repeated three of them in all but RPBE, and was a further 0.05 to 0.36 eV uphill (2% to 13% of the error). In rev-vdW-DF2, 93 differences between them of over 0.3 eV (5.1 on average) were 15% off, and 95% had the right sign. So rev-vdW-DF2 missed our pass mark (0.5 eV and 15%). For 3 that burn two precursors' ligands, the mean absolute error was 5.53 eV (8.9% of the mean size) in rev-vdW-DF2, 4.46 (7.1%) in r²SCAN+rVV10, 5.67 (9.1%) in optB88-vdW and 4.88 (7.8%) in RPBE. So rev-vdW-DF2 missed our pass mark (the same).", "Against 15 barriers of small molecules on Ru, Rh, Ir and NiAl, derived from measurements (three are those of functionals that match molecular beams, one of them RPBE), the mean absolute error was 0.41 eV (46% of the mean size) in rev-vdW-DF2, 0.50 (55%) in r²SCAN+rVV10, 0.35 (39%) in optB88-vdW and 0.16 (18%) in RPBE. On average rev-vdW-DF2 put the 7 from the gas 0.56 eV (77%) too low, the 5 splittings on the surface 0.29 eV (31%) too low and the 3 recombinations 0.28 eV (22%) too high. In rev-vdW-DF2, 29 differences between them of over 0.2 eV (0.87 on average) were 58% off, and 86% had the right sign. So rev-vdW-DF2 missed our pass mark (0.2 eV and 25%, with differences under 50% off and 85% right in sign). RPBE met it. Trends between faces are barely tested. No measured case had a halogen, a precursor or a large ligand, or was on Mo or a silicide.", "Against 9 binding energies of H, O and small molecules on Ru, Rh and Ir, derived from measurements, the mean absolute error was 0.33 eV (29% of the mean size) in rev-vdW-DF2, 0.49 (43%) in r²SCAN+rVV10, 0.33 (29%) in optB88-vdW and 0.29 (25%) in RPBE. In rev-vdW-DF2, all of them were too strong. RPBE's error is mostly that of NH₃ and two alkanes, which it binds too weakly or not at all. In rev-vdW-DF2, 7 differences between them of over 0.2 eV (0.61 on average) were 25% off, and 100% had the right sign. So rev-vdW-DF2 missed our pass mark (0.2 eV and 25%, with differences under 50% off and 85% right in sign). Trends between faces are barely tested. No measured case had a halogen, a precursor or a large ligand, or was on Mo or a compound."], "this_network": {"fragments": 63, "steps": {"with a saddle": 89, "with no saddle on their lowest proposed path": 3, "with an estimated top": 1, "dropped, since a fragment of theirs falls apart by itself": 1}, "layers": 15}, "how_steps_are_given": "Each functional's list is the reaction energy and the barrier (electronic, in eV), and log10 of the rate constant per second at 200, 300 and 400 °C. All are for the bare face, and count from reactants that lie apart, so crowding changes them. A rate is the constant times each reactant's coverage, and a landing's is for one site at its dose's pressure. The bonds and the prefactor are rev-vdW-DF2's, and the prefactor goes with the electronic barrier at 300 °C. The lists of fastest steps rank only scissions, chosen transfers and desorption, and not additions or most other reverse steps, which may be faster.", "cycle": {"simulation": "rev-vdW-DF2's at 400 °C", "outcome": "self-limited growth, off the film's composition, with solid C favoured", "its last cycle's balance for each Ru atom, to two figures, without traces but with side reactions, which an endless supply of gas can make huge": "Ru(CO)5(g) + 39 [Al(CH3)2Cl]2(g) + 130000 Al(CH3)2Cl(g) + 0.34 H2(g) → 0.085 Ru4Al13(s) + 0.64 RuAl2(s) + 0.019 RuAl6(s) + 67000 Al(CH3)3(g) + 1.9 AlH(CH3)2(g) + 67000 Al(CH3)Cl2(g) + 1.4 AlCl3(g) + 71 AlCl(g) + 0.31 C2H2(g) + 5 CO(g) + 150 CH3(g)", "route": "One closed route along that cycle's net flows, for one unit of RuAl2. Others run beside it, so its net reaction needn't be the balance. On balance this route takes up no H2.", "net": {"reaction": "Ru(CO)5(g) + 2 [Al(CH3)2Cl]2(g) → RuAl2(s) + 2 Al(CH3)Cl2(g) + 5 CO(g) + 6 CH3(g)", "electronic energy, and free energy at 200, 300 and 400 °C with each gas at 1 bar, in eV": {"rev-vdW-DF2": [15.04, 7.3, 5.88, 4.48], "r²SCAN+rVV10": [14.31, 6.57, 5.15, 3.75], "optB88-vdW": [15.08, 7.34, 5.92, 4.52], "RPBE": [13.37, 5.63, 4.21, 2.81]}, "agreement": "The functionals agree on the sign at 300 °C, where they differ by up to 1.71 eV, or 32% of its mean size.", "by_other_methods": {"about": "Enthalpy at 298 K, partly from measurement. The gases and the solid's free atoms are in each method, in Gaussians, with rev-vdW-DF2's vibrations. The atoms condense by their elements' measured enthalpies of sublimation (CRC Handbook, 2000), and a compound forms from its elements in rev-vdW-DF2. It has no spin–orbit coupling, whose lowering of a heavy atom would put deposition further downhill. No rate or simulation uses it. Against the tabulated enthalpies of 12 reductions of gaseous halides and oxides by H₂, the mean absolute error was 0.46 eV (20% of the mean size) in ωB97M-V, 0.55 (23%) in ωB97M(2) and 0.35 (15%) in CCSD(T). So ωB97M-V missed our pass mark (0.5 eV and 15%). On the 26 reactions by which the slabs' methods were checked, the mean absolute error was 0.72 eV (21% of the mean size) in ωB97M-V, 0.85 (25%) in ωB97M(2) and 0.32 (9.4%) in CCSD(T). On the 3 that burn ligands, the mean absolute error was 1.68 eV (2.7% of the mean size) in ωB97M-V, 1.68 (2.7%) in ωB97M(2) and 0.32 (2.1%) in CCSD(T) (on the 1 that gave a value). No scored case had Rh or Ir.", "enthalpy_at_25_°C_eV": {"CCSD(T)": 12.92, "ωB97M-V": 13.04, "ωB97M(2)": 13.83}}}, "doses": [{"dose": "Ru(CO)5", "sum": "2/13 Ru4Al13(s) + Ru(CO)5(g) → RuAl2(s) + 8/13 Ru(CO)2* + 49/13 CO(g)", "steps": [{"step": "Ru(CO)5(g) → Ru(CO)5*", "rev-vdW-DF2": [-2.18, 0.0, 3.7, 3.7, 3.6], "r²SCAN+rVV10": [-2.3, 0.0, 3.7, 3.7, 3.6], "optB88-vdW": [-2.15, 0.0, 3.7, 3.7, 3.6], "RPBE": [-0.41, 0.0, 1.1, 0.4, 0.0]}, {"step": "Ru(CO)5* → Ru(CO)4* + CO*", "rev-vdW-DF2": [-0.32, 0.28, 11.8, 12.4, 12.8], "r²SCAN+rVV10": [-0.12, 0.5, 9.4, 10.4, 11.1], "optB88-vdW": [-0.45, 0.13, 13.0, 13.1, 13.1], "RPBE": [-1.0, 0.0, 13.0, 13.1, 13.1], "bonds_at_the_saddle": "Ru–C 2.49 Å", "log10_prefactor": 14.8}, {"step": "Ru(CO)4* → Ru(CO)3* + CO*", "rev-vdW-DF2": [-0.68, 0.03, 12.2, 12.2, 12.3], "r²SCAN+rVV10": [-0.74, 0.0, 12.5, 12.5, 12.5], "optB88-vdW": [-0.66, 0.03, 12.2, 12.2, 12.3], "RPBE": [-0.82, 0.03, 12.2, 12.2, 12.3], "bonds_at_the_saddle": "Ru–C 2.36 Å", "log10_prefactor": 12.5}, {"step": "Ru(CO)3* → Ru(CO)2* + CO*", "rev-vdW-DF2": [0.96, 1.55, -3.7, -0.9, 1.1], "r²SCAN+rVV10": [1.18, 1.76, -6.0, -2.8, -0.6], "optB88-vdW": [0.87, 1.52, -3.4, -0.7, 1.2], "RPBE": [0.83, 1.77, -6.1, -2.9, -0.6], "bonds_at_the_saddle": "Ru–C 3.48 Å", "log10_prefactor": 12.7}, {"step": "Ru(CO)2* → Ru(CO)* + CO*", "times": "5/13", "rev-vdW-DF2": [1.45, 2.0, -8.7, -5.1, -2.5], "r²SCAN+rVV10": [1.65, 2.22, -11.1, -7.0, -4.2], "optB88-vdW": [1.36, 1.98, -8.6, -5.0, -2.4], "RPBE": [1.35, 2.21, -11.0, -7.0, -4.1], "bonds_at_the_saddle": "Ru–C 3.40 Å", "log10_prefactor": 12.5}, {"step": "Ru(CO)* → Ru* + CO*", "times": "5/13", "rev-vdW-DF2": [1.42, 1.91, -8.1, -4.6, -2.2], "r²SCAN+rVV10": [1.49, 1.99, -9.0, -5.4, -2.8], "optB88-vdW": [1.35, 1.91, -8.1, -4.6, -2.2], "RPBE": [1.37, 2.17, -10.9, -7.0, -4.2], "bonds_at_the_saddle": "Ru–C 3.42 Å", "log10_prefactor": 12.2}, {"step": "CO* → CO(g)", "times": "49/13", "rev-vdW-DF2": [0.86, 0.86, 6.8, 8.2, 9.2], "r²SCAN+rVV10": [0.86, 0.86, 6.7, 8.2, 9.1], "optB88-vdW": [0.88, 0.88, 6.6, 8.0, 9.0], "RPBE": [0.59, 0.59, 9.6, 10.5, 11.1], "log10_prefactor": 15.7}, {"step": "Ru* → Ru(s)", "times": "5/13", "reaction_energy_eV": {"rev-vdW-DF2": -1.54, "r²SCAN+rVV10": -1.83, "optB88-vdW": -1.37, "RPBE": -1.11}}, {"step": "1/5 Ru4Al13(s) → 4/5 RuAl2(s) + Al*", "times": "5/4", "reaction_energy_eV": {"rev-vdW-DF2": 0.85, "r²SCAN+rVV10": 1.13, "optB88-vdW": 0.81, "RPBE": 0.8}}, {"step": "4/13 Ru(s) + Al* → 1/13 Ru4Al13(s)", "times": "5/4", "reaction_energy_eV": {"rev-vdW-DF2": -1.43, "r²SCAN+rVV10": -1.78, "optB88-vdW": -1.38, "RPBE": -1.39}}]}, {"dose": "Al(CH3)2Cl", "sum": "2 [Al(CH3)2Cl]2(g) + 8/13 Ru(CO)2* → 2/13 Ru4Al13(s) + 2 Al(CH3)Cl2(g) + 16/13 CO(g) + 6 CH3(g)", "steps": [{"step": "[Al(CH3)2Cl]2(g) → 2 Al(CH3)2Cl*", "times": "2", "rev-vdW-DF2": [-2.27, 0.0, 4.4, 2.6, 1.0], "r²SCAN+rVV10": [-2.47, 0.0, 4.7, 3.8, 2.2], "optB88-vdW": [-2.25, 0.0, 4.5, 3.0, 1.4], "RPBE": [-0.83, 0.0, 1.1, -0.5, -2.0]}, {"step": "Al(CH3)2Cl* → Al(CH3)2* + Cl*", "times": "2", "rev-vdW-DF2": [0.54, 0.54, 7.4, 8.4, 9.1], "r²SCAN+rVV10": [0.68, 0.68, 6.0, 7.2, 8.1], "optB88-vdW": [0.52, 0.52, 7.7, 8.7, 9.3], "RPBE": [0.38, 0.46, 8.2, 9.1, 9.7], "bonds_at_the_saddle": "Al–Cl 3.73 Å", "log10_prefactor": 13.2}, {"step": "Al(CH3)2Cl* → Al(CH3)Cl* + CH3*", "times": "2", "rev-vdW-DF2": [0.43, 0.88, 3.9, 5.6, 6.7], "r²SCAN+rVV10": [0.64, 1.2, 0.5, 2.7, 4.3], "optB88-vdW": [0.36, 0.81, 4.7, 6.2, 7.2], "RPBE": [0.23, 0.79, 4.9, 6.4, 7.4], "bonds_at_the_saddle": "Al–C 3.41 Å", "log10_prefactor": 13.3}, {"step": "Ru(CO)2* → Ru(CO)* + CO*", "times": "8/13", "values": "as above"}, {"step": "Al(CH3)2* → Al(CH3)* + CH3*", "times": "2", "rev-vdW-DF2": [0.34, 0.6, 6.4, 7.4, 8.2], "r²SCAN+rVV10": [0.66, 0.93, 2.8, 4.5, 5.7], "optB88-vdW": [0.33, 0.55, 6.9, 7.9, 8.6], "RPBE": [0.27, 0.68, 5.5, 6.7, 7.6], "bonds_at_the_saddle": "Al–C 3.56 Å", "log10_prefactor": 12.7}, {"step": "Al(CH3)Cl* + Cl* → Al(CH3)Cl2*", "times": "2", "rev-vdW-DF2": [-0.48, 0.04, 11.6, 11.7, 11.8], "r²SCAN+rVV10": [-0.62, 0.04, 11.6, 11.7, 11.8], "optB88-vdW": [-0.45, 0.04, 11.6, 11.7, 11.8], "RPBE": [-0.32, 0.13, 10.7, 11.0, 11.1], "bonds_at_the_saddle": "Al–Cl 3.89 Å", "log10_prefactor": 12.1}, {"step": "Al(CH3)Cl2* → Al(CH3)Cl2(g)", "times": "2", "rev-vdW-DF2": [2.19, 2.19, -4.9, -1.0, 1.8], "r²SCAN+rVV10": [2.31, 2.31, -6.1, -2.0, 0.9], "optB88-vdW": [2.25, 2.25, -5.4, -1.4, 1.4], "RPBE": [1.35, 1.35, 4.1, 6.5, 8.1], "log10_prefactor": 18.3}, {"step": "Ru(CO)* → Ru* + CO*", "times": "8/13", "values": "as above"}, {"step": "Al(CH3)* → Al* + CH3*", "times": "2", "rev-vdW-DF2": [-0.21, 0.18, 10.7, 11.0, 11.3], "r²SCAN+rVV10": [-0.04, 0.4, 8.4, 9.1, 9.6], "optB88-vdW": [-0.28, 0.11, 11.5, 11.7, 11.8], "RPBE": [-0.32, 0.21, 10.4, 10.8, 11.1], "bonds_at_the_saddle": "Al–C 2.97 Å", "log10_prefactor": 12.7}, {"step": "CO* → CO(g)", "times": "16/13", "values": "as above"}, {"step": "CH3* → CH3(g)", "times": "6", "rev-vdW-DF2": [2.35, 2.35, -8.4, -4.3, -1.4], "r²SCAN+rVV10": [2.12, 2.12, -5.9, -2.2, 0.3], "optB88-vdW": [2.38, 2.38, -8.7, -4.5, -1.6], "RPBE": [2.03, 2.03, -5.0, -1.5, 1.0], "log10_prefactor": 16.4}, {"step": "Ru* → Ru(s)", "times": "8/13", "values": "as above"}, {"step": "4/13 Ru(s) + Al* → 1/13 Ru4Al13(s)", "times": "2", "values": "as above"}]}]}, "competing_reactions": {"fastest_steps_of_each_reactant_and_ligand": {"Ru(CO)5*": [{"step": "Ru(CO)5* → Ru(CO)4* + CO*", "values": "as above"}, {"step": "Ru(CO)5* → Ru(CO)5(g)", "rev-vdW-DF2": [2.18, 2.18, -3.3, 0.8, 3.6], "r²SCAN+rVV10": [2.3, 2.3, -4.6, -0.4, 2.6], "optB88-vdW": [2.15, 2.15, -3.0, 1.0, 3.7], "RPBE": [0.41, 0.41, 13.0, 13.1, 13.1], "log10_prefactor": 19.9}], "Al(CH3)2Cl*": [{"step": "Al(CH3)2Cl* → Al(CH3)2* + Cl*", "values": "as above"}, {"step": "Al(CH3)2Cl* → Al(CH3)Cl* + CH3*", "values": "as above"}, {"step": "Al(CH3)2Cl* → Al(CH3)2Cl(g)", "rev-vdW-DF2": [1.77, 1.77, 0.4, 3.6, 5.7], "r²SCAN+rVV10": [1.95, 1.95, -1.5, 2.0, 4.4], "optB88-vdW": [1.79, 1.79, 0.3, 3.4, 5.6], "RPBE": [0.88, 0.88, 9.9, 11.4, 12.4], "log10_prefactor": 19.2}], "H2*": [{"step": "H2* → H2(g)", "rev-vdW-DF2": [0.05, 0.05, 11.7, 11.7, 11.6], "r²SCAN+rVV10": [0.04, 0.04, 11.8, 11.7, 11.6], "optB88-vdW": [0.06, 0.06, 11.6, 11.6, 11.5], "RPBE": [-0.01, 0.0, 12.3, 12.1, 12.0], "log10_prefactor": 12.1}, {"step": "H2* → 2 H*", "rev-vdW-DF2": [-0.34, 0.86, 1.5, 2.9, 3.9], "r²SCAN+rVV10": [-0.15, 0.84, 1.6, 3.0, 4.0], "optB88-vdW": [-0.44, 0.91, 0.9, 2.4, 3.4], "RPBE": [-0.33, 0.98, 0.2, 1.8, 3.0], "bonds_at_the_saddle": "H–H 1.11 Å", "log10_prefactor": 10.4}], "CO*": [{"step": "CO* → CO(g)", "values": "as above"}, {"step": "CO* → C* + O*", "rev-vdW-DF2": [-0.47, 0.68, 4.5, 5.7, 6.5], "r²SCAN+rVV10": [-0.29, 0.87, 2.5, 4.0, 5.1], "optB88-vdW": [-0.59, 0.61, 5.3, 6.3, 7.0], "RPBE": [-0.27, 1.0, 1.1, 2.9, 4.1], "bonds_at_the_saddle": "C–O 2.13 Å", "log10_prefactor": 11.7}], "CH3*": [{"step": "CH3* → CH2* + H*", "rev-vdW-DF2": [0.78, 1.94, -7.1, -3.8, -1.4], "r²SCAN+rVV10": [1.02, 2.0, -7.7, -4.3, -1.8], "optB88-vdW": [0.7, 2.04, -8.2, -4.7, -2.2], "RPBE": [0.83, 2.09, -8.7, -5.1, -2.5], "bonds_at_the_saddle": "C–H 1.45 Å", "log10_prefactor": 13.3}, {"step": "CH3* → CH3(g)", "values": "as above"}]}, "the_precursor_alone": {"about": "One dose and purge of the precursor on the clean face at 400 °C, in rev-vdW-DF2's simulation.", "gases_given_off_less_taken_up_per_nm2": {"CO(g)": 11, "Ru(CO)5(g)": -3.7}, "left_on_each_nm2": {"Ru(CO)2*": 3.6, "Ru(CO)*": 0.071}, "one_of_its_routes": "Ru(CO)5(g) → Ru(CO)2* + 3 CO(g)", "steps": [{"step": "Ru(CO)5(g) → Ru(CO)5*", "values": "as above"}, {"step": "Ru(CO)5* → Ru(CO)4* + CO*", "values": "as above"}, {"step": "Ru(CO)4* → Ru(CO)3* + CO*", "values": "as above"}, {"step": "Ru(CO)3* → Ru(CO)2* + CO*", "values": "as above"}, {"step": "CO* → CO(g)", "times": "3", "values": "as above"}]}, "by_thermodynamics": {"about": "Each reactant's most favourable overall reaction by itself or with the film, whatever its rate, among the calculated solids and this network's gases, by rev-vdW-DF2's free energy at 300 °C.", "Ru(CO)5": {"reaction": "10/3 RuAl(s) + Ru(CO)5(g) → 5/3 Al2O3(s) + 13/3 Ru(s) + 5 C(s)", "electronic energy, and free energy at 200, 300 and 400 °C with each gas at 1 bar, in eV": {"rev-vdW-DF2": [-15.84, -13.68, -13.25, -12.81], "r²SCAN+rVV10": [-16.92, -14.76, -14.33, -13.89], "optB88-vdW": [-16.55, -14.39, -13.96, -13.52], "RPBE": [-11.03, -8.86, -8.43, -8.0]}, "agreement": "The functionals agree on the sign at 300 °C, where they differ by up to 5.90 eV, or 47% of its mean size."}, "Al(CH3)2Cl": {"reaction": "4/3 RuAl(s) + Al(CH3)2Cl(g) → 2/3 Ru2Al3(s) + 1/3 AlCl3(s) + 1/2 C(s) + 3/2 CH4(g)", "electronic energy, and free energy at 200, 300 and 400 °C with each gas at 1 bar, in eV": {"rev-vdW-DF2": [-1.63, -1.45, -1.41, -1.38], "r²SCAN+rVV10": [-1.81, -1.62, -1.59, -1.55], "optB88-vdW": [-1.58, -1.39, -1.36, -1.32], "RPBE": [-1.16, -0.98, -0.95, -0.91]}, "agreement": "The functionals agree on the sign at 300 °C, where they differ by up to 0.64 eV, or 48% of its mean size."}, "H2": "none"}, "decomposition_in_the_gas": {"method": "Single points in Gaussian bases in our DFT code, on PBE0-D3(BJ) structures, for the single steps that a search with the learned potential OrbMol-v2 found likeliest. Saddles have transition-state theory's rates, and bonds that break without one a ceiling, from rejoining at every collision. The rates are for 10 Pa of the vapour in 100 Pa of N2, and are forward ones alone, so less is lost where the products rejoin. Surfaces, chains and routes of several steps aren't counted, and can be far faster. Against 5 measured rates of silanes' and aluminium alkyls' eliminations at high pressure, the rates were off by a mean factor of 18.1 in ωB97M-V, 19.8 in PBE0-D3(BJ) and 86.0 in r²SCAN-D4. As free-energy barriers, in ωB97M-V, 8 differences between them of over 0.2 eV (0.68 on average) were 29% off, and 100% had the right sign. So ωB97M-V missed our pass mark (tenfold, with differences under 50% off and 85% right in sign). No transition metal's rate was checked, nor the slowing at low pressure. These rates aren't in the simulation.", "Ru(CO)5": {"fastest_at_400_°C": "Ru(CO)5 → Ru(CO)4 + CO", "log10 of a ceiling on the calculated channels' forward rate per second at 200, 300 and 400 °C": {"ωB97M-V": [3.6, 5.0, 5.8], "PBE0-D3(BJ)": [2.6, 4.4, 5.4], "r²SCAN-D4": [2.2, 4.2, 5.2], "ωB97M(2)": [2.8, 4.5, 5.4], "CCSD(T)": [3.7, 5.1, 5.8]}}, "Al(CH3)2Cl": {"fastest_at_400_°C": "Al(CH3)2Cl → Al(CH3)Cl + CH3", "doubts": ["Some of these results are doubtful; see the notes after them."], "log10 of a ceiling on the calculated channels' forward rate per second at 200, 300 and 400 °C": {"ωB97M-V": [-21.8, -14.8, -9.9], "PBE0-D3(BJ)": [-19.4, -12.7, -8.2], "r²SCAN-D4": [-18.0, -11.5, -7.2], "ωB97M(2)": [-21.3, -14.4, -9.6], "CCSD(T)": [-20.6, -13.8, -9.1]}, "notes_on_the_results": {"doubts": ["The splitting of Al2(CH3)4Cl2 isn't counted as decomposition. In ωB97M-V, 0.942% of the formula units in 10 Pa are single Al(CH3)2Cl at 100 °C, and 100% at 400 °C. The total lacks their reactions with each other, and the oligomers' own channels."]}}, "H2": {"fastest_at_400_°C": "H2 → 2 H", "log10 of a ceiling on the calculated channels' forward rate per second at 200, 300 and 400 °C": {"ωB97M-V": [-39.8, -31.6, -25.8], "PBE0-D3(BJ)": [-38.0, -30.1, -24.5], "r²SCAN-D4": [-39.4, -31.3, -25.6], "ωB97M(2)": [-39.8, -31.6, -25.8], "CCSD(T)": [-40.2, -31.9, -26.1]}}}}, "simulated_growth": {"about": "Simulated every 25 °C. Growth is the metal's atoms a nm² in the last cycle, and counts from 0.15. It's unlimited, as in chemical vapour deposition, if it's over 30 or if a dose of the precursor by itself still deposits over a quarter as much after 200 to 1,900 s of it, on the shared steps, which lack any traps or routes that this cycle's add. That deposit may then still be changing, by tenfold or more. What one reactant deposits otherwise is named at about that share, and etching is a net loss of the metal. Such rates assume an endless supply of gas. Self-limited growth needn't be saturated, since the cycle may clear the residues that stop a reactant by itself. A window is where growth is self-limited, the metal's share of the deposit is within 9 at.% of the film's, the precursor doesn't go on depositing with its residues, and no foreign solid is named. One is named only if it's favoured at the end of every dose (in unlimited growth, of the precursor's), among the elements and the incomplete set of compounds, nearly all binary, that were calculated. The face also has to hold over one atom a nm² of each of its foreign elements, even if only in whole ligands, so a solid may be favoured within a window too. Of several, the one that gains most for each of its atoms is named, though another may be more stable. All four functionals put every checked deposition from a halide, a carbonyl or RuO4 too far uphill, by about half of its enthalpy's mean size, so a lack of growth, or etching, may be false even where they agree.", "doubt": "Any metal from the precursor by itself grows at this compound face's rates, though it would soon cover the face, so such growth may be false. The precursor's carbon has no sink in the model's main runs, so any that stays shuts the face, and limits the growth by assumption. A lack of deposition by the precursor alone, or a window's upper end, is therefore no sign that it's stable. In the other limit, if its carbon can also become graphite with no barrier, which may be too easy, the precursor alone first goes on depositing at 425 °C in rev-vdW-DF2. Only bare C atoms and chains become graphite, so any other fragments can jam the face, and delay that by over 100 K.", "rev-vdW-DF2": {"outcomes": {"50 to 200 °C": "no growth of RuAl, with solid C favoured", "225 to 325 °C": "no growth of RuAl, with solid Al2O3 favoured", "350 to 375 °C": "no growth of RuAl, with solid C favoured", "400 to 425 °C": "self-limited growth, off the film's composition, with solid C favoured", "450 °C": "unlimited growth, off the film's composition, with solid Al2O3 favoured", "475 to 525 °C": "unlimited growth, off the film's composition, with solid Al2O3 favoured; the co-reactant by itself, from the clean face, goes on depositing its own metal", "550 to 650 °C": "unlimited growth, off the film's composition, with solid C favoured"}, "°C": [100, 150, 200, 250, 300, 350, 400], "Ru in a cycle": [0, 0, 0, 0, 0, 0.018, 0.29], "Al in a cycle": [0, 0, 0.01, 0.0056, 0.013, 0.039, 0.71], "Ru from the precursor alone, with no sink for its carbon": [0, 0, 0, 0, 0, 0, 0.056], "Ru from the precursor alone, if its residues can form solids, and its carbon graphite, with no barrier": [0, 0, 0, 0, 0, 0, 0.056], "still_changing_in_the_last_cycle": "200, 275 to 300 and 350 °C", "C left in broken ligands by its first dose": [0.017, 0.026, 0.016, 0.0086, 0, 0, 0], "at_375_°C_where_the_cycles_give_no_growth": {"left_on_each_nm2": {"Ru(CO)2*": 2.8, "Cl*": 1.5, "Ru(CO)*": 1.2, "Al*": 0.97}, "most_limiting_step": "Ru(CO)2* → Ru(CO)* + CO*, in the dose and purge of Al(CH3)2Cl. Its barrier on the bare face is 2.00 eV. Made ten times faster both ways, it raises the growth a few cycles later from 0.082 to 0.23, the most of 25 tried that pile up no residue. Over the last 20 of 200 more cycles the mean growth is 0.25 with that haste, and 0.082 without."}}, "r²SCAN+rVV10": {"outcomes": {"50 to 250 °C": "no growth of RuAl, with solid C favoured", "275 °C": "no growth of RuAl, with solid Al2O3 favoured; the co-reactant by itself, from the clean face, goes on depositing its own metal", "300 to 450 °C": "the cycles deposit an excess of the co-reactant's metal, with solid Al2O3 favoured; the co-reactant by itself, from the clean face, goes on depositing its own metal", "475 to 500 °C": "the cycles deposit an excess of the co-reactant's metal, off the film's composition, with solid Al2O3 favoured; the co-reactant by itself, from the clean face, goes on depositing its own metal", "525 °C": "unlimited growth, off the film's composition, with solid C favoured; the co-reactant by itself, from the clean face, goes on depositing its own metal", "550 to 625 °C": "unlimited growth, off the film's composition, with solid Al2O3 favoured; the co-reactant by itself, from the clean face, goes on depositing its own metal", "650 °C": "unlimited growth, off the film's composition, with solid C favoured; the co-reactant by itself, from the clean face, goes on depositing its own metal"}, "°C": [100, 150, 200, 250, 300, 350, 400], "Ru in a cycle": [0, 0, 0, 0, 0, 0, 0.0089], "Al in a cycle": [0, 0, 0.013, 0.061, 1.6, 16, 140], "Ru from the precursor alone, with no sink for its carbon": [0, 0, 0, 0, 0, 0, 0], "Ru from the precursor alone, if its residues can form solids, and its carbon graphite, with no barrier": [0, 0, 0, 0, 0, 0, 0], "atoms from Al(CH3)2Cl alone, in one dose after a long exposure of the clean face": [0, 0, 0.0052, 0.052, 1.2, 14, 97], "still_changing_in_the_last_cycle": "250 and 300 °C", "C left in broken ligands by its first dose": [0, 0, 0, 0, 0, 0, 0], "at_275_°C_where_the_cycles_give_no_growth": {"left_on_each_nm2": {"Al*": 5.7, "Ru(CO)2*": 2.3, "Cl*": 1.3, "Ru(CO)3*": 1.1}}}, "optB88-vdW": {"outcomes": {"50 to 200 °C": "no growth of RuAl, with solid C favoured", "225 to 350 °C": "no growth of RuAl, with solid Al2O3 favoured", "375 °C": "no growth of RuAl, with solid C favoured", "400 to 425 °C": "self-limited growth, off the film's composition, with solid C favoured", "450 °C": "unlimited growth, off the film's composition, with solid Al2O3 favoured", "475 to 650 °C": "unlimited growth, off the film's composition, with solid C favoured"}, "°C": [100, 150, 200, 250, 300, 350, 400], "Ru in a cycle": [0, 0, 0, 0, 0, 0.023, 0.34], "Al in a cycle": [0, 0, 0.021, 0.01, 0, 0.047, 0.69], "Ru from the precursor alone, with no sink for its carbon": [0, 0, 0, 0, 0, 0, 0.068], "Ru from the precursor alone, if its residues can form solids, and its carbon graphite, with no barrier": [0, 0, 0, 0, 0, 0, 0.068], "still_changing_in_the_last_cycle": "200 and 275 °C", "C left in broken ligands by its first dose": [0.14, 0.23, 0.12, 0.054, 0.026, 0.012, 0.0094], "at_375_°C_where_the_cycles_give_no_growth": {"left_on_each_nm2": {"Ru(CO)2*": 2.5, "Cl*": 1.9, "Ru(CO)*": 1.5}, "most_limiting_step": "Ru(CO)2* → Ru(CO)* + CO*, in the dose and purge of Al(CH3)2Cl. Its barrier on the bare face is 1.98 eV. Made ten times faster both ways, it raises the growth a few cycles later from 0.1 to 0.26, the most of 16 tried that pile up no residue. Over the last 20 of 200 more cycles the mean growth is 0.27 with that haste, and 0.1 without."}}, "RPBE": {"outcomes": {"50 to 250 °C": "no growth of RuAl, with solid C favoured", "275 °C": "no growth of RuAl, with solid C favoured; the co-reactant by itself, from the clean face, goes on depositing its own metal", "300 to 450 °C": "the cycles deposit an excess of the co-reactant's metal, with solid C favoured; the co-reactant by itself, from the clean face, goes on depositing its own metal", "475 to 525 °C": "unlimited growth, off the film's composition, with solid C favoured; the co-reactant by itself, from the clean face, goes on depositing its own metal", "550 to 650 °C": "unlimited growth, off the film's composition, with solid C favoured"}, "°C": [100, 150, 200, 250, 300, 350, 400], "Ru in a cycle": [0, 0, 0, 0, 0, 0, 0], "Al in a cycle": [0, 0, 0.03, 0.081, 1.5, 9.7, 36], "Ru from the precursor alone, with no sink for its carbon": [0, 0, 0, 0, 0, 0, 0], "Ru from the precursor alone, if its residues can form solids, and its carbon graphite, with no barrier": [0, 0, 0, 0, 0, 0, 0], "atoms from Al(CH3)2Cl alone, in one dose after a long exposure of the clean face": [0, 0, 0.015, 0.14, 2.3, 22, 96], "still_changing_in_the_last_cycle": "250 and 300 °C", "C left in broken ligands by its first dose": [0, 0, 0, 0, 0, 0, 0], "at_275_°C_where_the_cycles_give_no_growth": {"left_on_each_nm2": {"Al*": 5.8, "Ru(CO)2*": 2.1, "Ru(CO)3*": 1.3, "Cl*": 0.86}}}, "rev-vdW-DF2, if every adsorbate crowds every other": {"50 to 200 °C": "no growth of RuAl, with solid C favoured", "225 to 325 °C": "no growth of RuAl, with solid Al2O3 favoured", "350 to 375 °C": "no growth of RuAl, with solid C favoured; the co-reactant by itself, from the clean face, goes on depositing its own metal", "400 to 425 °C": "growth, off the film's composition, with solid C favoured; the co-reactant by itself, from the clean face, goes on depositing its own metal", "450 °C": "unlimited growth, off the film's composition, with solid Al2O3 favoured; the co-reactant by itself, from the clean face, goes on depositing its own metal", "475 to 500 °C": "unlimited growth, off the film's composition, with solid C favoured; the co-reactant by itself, from the clean face, goes on depositing its own metal", "525 to 550 °C": "unlimited growth, off the film's composition, with solid Al2O3 favoured; the co-reactant by itself, from the clean face, goes on depositing its own metal", "575 to 650 °C": "unlimited growth, off the film's composition, with solid C favoured"}, "rev-vdW-DF2, if a metal atom can join or leave the film with one halogen, as at a kink": {"50 to 200 °C": "no growth of RuAl, with solid C favoured", "225 to 325 °C": "no growth of RuAl, with solid Al2O3 favoured", "350 to 375 °C": "no growth of RuAl, with solid C favoured", "400 to 425 °C": "self-limited growth, off the film's composition, with solid C favoured", "450 °C": "unlimited growth, off the film's composition, with solid Al2O3 favoured", "475 to 525 °C": "unlimited growth, off the film's composition, with solid Al2O3 favoured; the co-reactant by itself, from the clean face, goes on depositing its own metal", "550 to 650 °C": "unlimited growth, off the film's composition, with solid C favoured"}}, "one_simulated_cycle": {"about": "Cycle 44 of rev-vdW-DF2's simulation at 400 °C, on each nm². Only the largest amounts are given.", "doses": [{"dose": "Ru(CO)5", "gases_given_off_less_taken_up": {"CO(g)": 0.97, "Ru(CO)5(g)": -0.29, "AlCl(g)": 0.042}, "left_after_its_purge": {"Ru(CO)2*": 2.8, "Ru(CO)*": 1.2, "Al*": 1.1, "Cl*": 0.9}, "change_in_solids": {"RuAl2(s)": 0.11}}, {"dose": "Al(CH3)2Cl", "gases_given_off_less_taken_up": {"Al(CH3)2Cl(g)": -38000, "Al(CH3)Cl2(g)": 19000, "Al(CH3)3(g)": 19000, "CH3(g)": 43, "AlCl(g)": 20, "[Al(CH3)2Cl]2(g)": -11, "AlH(CH3)2(g)": 0.55}, "left_after_its_purge": {"Ru(CO)2*": 2.7, "Cl*": 1.4, "Al*": 1.4, "Ru(CO)*": 1.2, "C2*": 0.091}, "change_in_solids": {"RuAl2(s)": -0.39, "Ru4Al13(s)": 0.12, "RuAl6(s)": 0.021}}, {"dose": "H2", "gases_given_off_less_taken_up": {"AlCl(g)": 0.42, "CO(g)": 0.23, "H2(g)": -0.096, "C2H2(g)": 0.089}, "left_after_its_purge": {"Ru(CO)2*": 2.5, "Ru(CO)*": 1.2, "Al*": 1.2, "Cl*": 0.94}, "change_in_solids": {"RuAl2(s)": 0.46, "Ru4Al13(s)": -0.084}}]}, "simulated_window_up_to_400_°C": {"rev-vdW-DF2": "none", "r²SCAN+rVV10": "none", "optB88-vdW": "none", "RPBE": "none", "agreement": "No functional has one.", "rev-vdW-DF2, if every adsorbate crowds every other": "none", "rev-vdW-DF2, if a metal atom can join or leave the film with one halogen, as at a kink": "none", "self-limited growth, without the window's other conditions": {"rev-vdW-DF2": "400 °C", "r²SCAN+rVV10": "none", "optB88-vdW": "400 °C", "RPBE": "none"}}}